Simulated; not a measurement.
{"formula": "Mg6In12Sn", "space_group": "R-3m", "property": "optical response and colour of a metal", "method": {"name": "r²SCAN", "program": "dft", "known_error": "In our tests on 21 metals, its reflectance near 633 nm missed the measured one by 4 percentage points in the median, but by 19 to 28 in copper, TiN and AuAl₂, and in an earlier test by 38 in VN."}, "notes": ["The spectrum is that of independent particles, without local fields or spin–orbit coupling. The free electrons' damping isn't calculated, but taken as 0.1 eV. The transitions between bands are smeared by 0.1 eV, and their lifetimes, which would smooth peaks and dips, are left out.", "A reflectance is a flat surface's at normal incidence, and the colour is that of its mirror reflection in daylight. They and ε are means over polarisations. The film is free-standing and has that mean ε, and the sunlight is AM1.5G. The sphere is far smaller than the wavelength, and a value for a range is a mean over photon energy.", "The lowest plasmon is taken as the first energy at which ε₁ rises through zero with an ε₂ under 2, or under 5 if that zero is sharp. The strongest peak of energy loss can lie far higher. Over 8 eV ε₁ often grazes zero, so the plasmon can be many eV wide, and another zero could have counted. Its energy hasn't been tested against measurement."], "structure": {"cell": {"a": 13.453, "c": 9.242}, "sites": [["Mg", "18h", 0.0893, 0.9107, 0.76], ["In", "18f", 0.2719, 0, 0], ["In", "18h", 0.1197, 0.8803, 0.4382], ["Sn", "3a", 0, 0, 0]], "relaxed_in": "r²SCAN", "starting_structure": "a calculated one from the Alexandria database"}, "values": {"unscreened_plasma_energy_of_free_electrons_eV": 5.15, "least_unscreened_plasma_energy_over_polarisations_eV": 4.91, "polarisation_of_plasmon_and_onset": "none, as they are those of the mean ε", "lowest_plasmon_eV": 11.28, "interband_onset_eV": null, "reflectance_percent": {"450 nm": 85, "550 nm": 84, "633 nm": 84, "650 nm": 84}, "permittivity_at_633_nm": {"ε1": -33, "ε2": 23}, "interband_ε2": {"0.5 eV": 200, "0.75 eV": 118, "1 eV": 80, "1.25 eV": 57, "1.5 eV": 41, "2 eV": 21, "3 eV": 6.6, "5 eV": 1.3}, "plasmonic_quality_−ε1/ε2_at_633_nm": 1.5, "colour_CIELAB": {"L*": 93, "a*": 0, "b*": 0, "C*": 0}, "sunlight_absorbed_by_an_opaque_piece_percent": 16, "daylight_through_a_10_nm_film_percent": 14, "width_of_hyperbolic_range_eV": 0.0, "absorption_of_a_small_sphere_in_water_um2_per_um3": {"400 to 700 nm": 5.8, "700 to 1350 nm": 1.6}, "mean_interband_ε2_from_800_to_2500_nm": 90}, "ground_state": {"method": "r²SCAN", "program": "dft", "energy_above_hull_meV_per_atom": 96, "magnetic_order": "none"}, "notes_on_the_results": {"notes": ["The free electrons' plasma energy is 5.15 eV (5.3 across c and 4.9 along c). With the transitions between bands, the lowest plasmon lies at 11.28 eV, where the mean ε₁ rises through zero and ε₂, with the free electrons' part, is 0.12.", "The mean ε₂ of the transitions between bands is already over 1 at 0.3 eV, the lowest energy that is looked at, so no onset is given. A clear window, in which it stays under 1 just above the plasmon, is looked for only where the plasmon lies under 5 eV.", "The absorption of a small sphere of it in water has no strong, clear peak between 0.5 and 5 eV, but rises to 124 μm² per μm³ by 5 eV. The sphere's plasmon needs ε₁ near −3.5 and a small ε₂."]}, "run_times": {"this_property": ["r²SCAN single point with independent-particle optics (19 atoms, 175 k-points, 251 bands, k·p interpolation between the k-points): 66 s on 16 vCPUs (AMD EPYC)."]}}